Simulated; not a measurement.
{"formula": "Ag6Se2S", "space_group": "C2/c", "property": "spin–orbit splittings at the band edges", "method": {"name": "r²SCAN with spin–orbit coupling", "program": "dft", "known_error": "In our tests on 11 semiconductors with no atom heavier than tellurium, r²SCAN's split-off energies were typically 5% under the measured ones (in Carrier and Wei, arXiv:cond-mat/0403409), while its gaps are usually too narrow, and its spin splittings have had only one test against measurement (Sakano et al., arXiv:1205.3005)."}, "notes": ["The bands, and so the gap, were made self-consistent with spin–orbit coupling, with no atom moved.", "The crystal has an inversion, which with time reversal keeps every level twofold, so no band's spins are split.", "The remaining notes are on the crystal's structure and ground state.", "r²SCAN puts Cu's and Ag's filled d levels too high, so such a compound's gap is typically 0.6 to 1.1 eV too narrow, and can close."], "structure": {"cell": {"a": 10.686, "b": 13.658, "c": 6.041, "beta": 101.99}, "sites": [["Ag", "8f", 0.1245, 0.0069, 0.4009], ["Ag", "8f", 0.1502, 0.3715, 0.5682], ["Ag", "8f", 0.1591, 0.3675, 0.0597], ["Se", "8f", 0.148, 0.1527, 0.1316], ["S", "4e", 0, 0.4352, 0.25]], "relaxed_in": "r²SCAN", "starting_structure": "a calculated one from the Alexandria database"}, "values": {"r²SCAN_gap_without_the_coupling_eV": 0.96, "r²SCAN_gap_with_the_coupling_eV": 0.95, "valence_top_at": "Γ", "conduction_bottom_at": "Γ", "valence_spin_splitting_meV": 0, "valence_spin_splitting_coefficient_α_eV_Å": 0, "conduction_spin_splitting_meV": 0, "conduction_spin_splitting_coefficient_α_eV_Å": 0}, "ground_state": {"method": "r²SCAN", "program": "dft", "energy_above_hull_meV_per_atom": 50, "magnetic_order": "none"}, "notes_on_the_results": {"notes": ["Without the coupling, neither edge is a threefold level that lies clear of the other bands, so no split-off energy is given."]}, "run_times": {"this_property": ["r²SCAN+SOC single point with band energies (18 atoms, 36 k-points, with a search for the band edges over many further k-points): 32 s on 16 vCPUs (AMD EPYC)."]}}